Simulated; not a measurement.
{"formula": "Ba5(BO3)3(CN)", "space_group": "C222_1", "property": "second-order optical susceptibility", "method": {"name": "r²SCAN perturbation theory to third order, for the electrons at low frequency with the ions held", "program": "The DFT code, with our own scripts for the figures over directions", "known_error": "In our tests on 17 crystals with gaps over 1.5 eV in r²SCAN, a main entry was typically 15% from the one measured with infrared light and at worst 3 times it, in NaNO₂, and small entries were far rougher."}, "notes": ["The response has local fields but no excitons, and keeps r²SCAN's own gap, which is about 3.9 eV on its k-mesh, though a mesh can miss the band edges.", "d is half of χ⁽²⁾, in Voigt's notation with x, y and z along a, b and c. Symmetry, and Kleinman's at low frequency, gives the entries that aren't listed, and all change sign in the inverted crystal.", "A powder's d is Kurtz and Perry's root mean square over orientations, which ignores phase matching. The largest d is a size, without its sign.", "Miller's ratio is the powder's d over the cube of the mean linear susceptibility.", "The CN groups are held in one orientation here. In a real crystal such groups often turn or are disordered, which can average their share of the effect away.", "The remaining notes are on the crystal's structure and ground state.", "The gap in r²SCAN is typically 20 to 30% too narrow, by our tests."], "structure": {"cell": {"a": 10.475, "b": 14.746, "c": 8.013}, "sites": [["Ba", "4a", 0.2412, 0, 0], ["Ba", "4b", 0, 0.3609, 0.25], ["Ba", "4b", 0, 0.6449, 0.25], ["Ba", "8c", 0.1361, 0.1282, 0.434], ["B", "4a", 0.6268, 0, 0], ["B", "8c", 0.1948, 0.2102, 0.0306], ["C", "4b", 0, 0.8835, 0.25], ["O", "4a", 0.494, 0, 0], ["O", "8c", 0.1209, 0.1484, 0.117], ["O", "8c", 0.1448, 0.2941, 0.9912], ["O", "8c", 0.1799, 0.3119, 0.488], ["O", "8c", 0.1909, 0.4984, 0.1511], ["N", "4b", 0, 0.9629, 0.25]], "relaxed_in": "r²SCAN", "starting_structure": "a calculated one from the Materials Project"}, "values": {"powder_d_pm_per_V": 0.44, "largest_d_with_pump_and_harmonic_polarised_alike_pm_per_V": 0.6, "light_polarised_for_that_d": "at θ = 55° from z and φ = 45° from x", "d_pm_per_V": {"d14": 0.52}, "refractive_indices_for_light_polarised": {"along a": 1.759, "along b": 1.767, "along c": 1.74}, "miller_ratio_pm_per_V": 0.049}, "ground_state": {"method": "r²SCAN", "program": "dft", "energy_above_hull_meV_per_atom": 20, "magnetic_order": "none"}, "run_times": {"this_property": ["r²SCAN DFPT Raman tensors and χ⁽²⁾ with their ground state (38 atoms, 2×2×2 k-mesh, 3×3×3 k-mesh for the density and further k-points of its own for the field's response): 3.3 min on 16 vCPUs (AMD EPYC)."]}}